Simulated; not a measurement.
{"formula": "Ca2BiIrO8", "space_group": "Cmmm", "property": "Bader charges", "method": {"name": "r²SCAN, with Bader's analysis of the density", "program": "our DFT code", "known_error": "In our tests on over 100 crystals, our DFT code's and VASP's mean charges of an element differed by 0.01 e in the median, and by about 0.3 e at most, in perchlorates, where our DFT code's match a calculation with all the electrons."}, "notes": ["Sites are numbered by element in the order of the structure's list, and are given only where an element's atoms differ by 0.05 e or more.", "A Bader charge is not an oxidation state: in a salt it's usually smaller, and in an alloy it also counts how the atoms share the space.", "Our own script averages the atoms' charges, and gives any maximum of the density on a bond between two like atoms of a non-metal or metalloid to those atoms.", "The values leave out spin–orbit coupling."], "caution": "The crystal's structure or ground state is in some doubt; see the notes after the results.", "values": {"mean_charges_e": {"Ca": 1.61, "Bi": 2.5, "Ir": 2.49, "O": -1.03}, "charges_of_unlike_sites_e": {"O1": -1.19, "O2": -0.9, "O3": -1.01}, "mean_basin_volumes_Å3": {"Ca": 11.6, "Bi": 14.3, "Ir": 10.3, "O": 14.9}}, "structure": {"cell": {"a": 7.019, "b": 7.233, "c": 6.576}, "sites": [["Ca", "4k", 0, 0, 0.2511], ["Bi", "2b", 0.5, 0, 0], ["Ir", "2c", 0.5, 0, 0.5], ["O", "4g", 0.2117, 0, 0], ["O", "4h", 0.2445, 0, 0.5], ["O", "8n", 0, 0.3232, 0.2778]], "relaxed_in": "r²SCAN", "starting_structure": "a calculated one from the Alexandria database"}, "ground_state": {"method": "r²SCAN", "program": "our DFT code", "energy_above_hull_meV_per_atom": 89, "magnetic_order": "none"}, "notes_on_the_results": {"notes": ["The remaining notes are on the crystal's structure and ground state.", "In r²SCAN, a gap as narrow as this crystal's is often half the real one, or less."]}, "run_times": {"this_property": ["Our DFT code, r²SCAN single point with Bader charges (12 atoms, 216 k-points): 16 s on 4 vCPUs (AMD EPYC)."]}}